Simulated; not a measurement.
{"formula": "Na2IrF6", "space_group": "P4_2/mnm", "property": "relaxed structure and formation energy", "method": {"name": "r²SCAN", "program": "Our DFT code, and our DFT code for spin–orbit coupling, in r²SCAN's locally collinear form", "known_error": "On oxides and halides in our tests, it missed measured formation enthalpies by 0.07 eV per atom and volumes by 1% on average. Its competing phases and elements may have used any of our builds. Put on one zero, their energies agreed within 0.13 meV per atom in nine of ten, but about one magnetic run in fifty ended in another state."}, "notes": ["A learned potential took the relaxation's first steps, and DFT finished it. No distortion of lower symmetry was looked for, except any that an order of spins or orbitals brings, so the crystal may be unstable against one.", "The values with spin–orbit coupling rest on a further run, with no atom moved and the spins started along c. All the others leave it out. In our tests on six compounds, our DFT code and VASP differed by 0.01 eV per atom on average in the coupling's effect on the formation energy.", "The hull is built from a list of measured and predicted phases of these elements, in the same method. Most of those were relaxed by a learned potential and then loosely by DFT, which in a few left the potential's cell as it was.", "In our tests the cohesive energies of 22 transition metals missed by 0.4 eV per atom on average, and a compound carries its elements' errors in proportion.", "A label such as F1 counts that element's sites, in the structure's order.", "The formation energy is relative to bcc Na, fcc Ir and F₂ molecules.", "The magnetic orders were compared without spin–orbit coupling, which is strong on Ir, and can change which is lowest.", "r²SCAN can choose the wrong magnetic order, or give one to a crystal that really has none."], "caution": "Some of these results are doubtful; see the notes after them.", "structure": {"cell": {"a": 4.983, "c": 10.082}, "sites": [["Na", "4e", 0, 0, 0.3338], ["Ir", "2a", 0, 0, 0], ["F", "4f", 0.2735, 0.2735, 0], ["F", "8j", 0.3155, 0.3155, 0.3549]], "relaxed_in": "r²SCAN", "before_relaxation": {"source": "a calculated one from the Open Quantum Materials Database", "space_group": "P4_2/mnm", "cell": {"a": 4.856, "c": 9.86}, "sites": [["Na", "4e", 0, 0, 0.3339], ["Ir", "2a", 0, 0, 0], ["F", "4f", 0.2818, 0.2818, 0], ["F", "8j", 0.3114, 0.3114, 0.3503]]}}, "values": {"formation_energy_eV_per_atom": -2.352, "energy_above_hull_meV_per_atom": 0, "cohesive_energy_eV_per_atom": 3.97, "band_gap_eV": 0.49, "gap_is_direct": true, "least_direct_gap_eV": 0.49, "density_g_per_cm3": 4.67, "volume_Å3_per_atom": 13.91, "magnetic_order": "ferromagnetic", "kind_of_order_is_decided_in_this_method": false, "net_moment_μB_per_formula_unit": 1.0, "formation_energy_with_spin_orbit_eV_per_atom": -2.388, "band_gap_with_spin_orbit_eV": 0.89, "dimensions_of_bonding": 3, "is_polar": false, "nearest_neighbours_Å": {"Ir–F": 1.93, "Na–F": 2.23}, "neighbours": {"Na": "6 F (2 at 2.23 and 4 at 2.31 Å) [NaF₆ octahedron, angles 69 to 102°]", "Ir": "6 F (2 at 1.93 and 4 at 1.96 Å) [IrF₆ octahedron, angles 83 to 97°]", "F1": "1 Ir at 1.93 Å and 2 Na at 2.31 Å", "F2": "1 Ir at 1.96 Å and 2 Na at 2.23 and 2.31 Å"}, "shortest_distances_of_other_pairs_Å": {"Na–Na": 3.35, "Na–Ir": 3.37}, "lowest_mixture_of_other_formulas": [{"formula": "Na3IrF6", "space_group": "P2_1/c", "share_of_atoms": 0.556, "formation_energy_eV_per_atom": -2.469, "structure_is_by_analogy": true}, {"formula": "NaIrF6", "space_group": "R-3", "share_of_atoms": 0.444, "formation_energy_eV_per_atom": -2.08, "structure_is_by_analogy": true}], "energy_above_that_mixture_meV_per_atom": -56}, "notes_on_the_results": {"notes": ["The lowest orders that were compared lie within 1 meV per magnetic atom of each other, so in this method the crystal would order only below about 10 K, if at all, unless other pairs of spins couple more strongly.", "Through its 6 F, Na shares edges with 1 Na and 1 Ir, and corners with 4 Na (Na–F–Na 119°) and 4 Ir. Through its 6 F, Ir shares edges with 2 Na, and corners with 8 Na.", "Learned potentials relaxed some other structures of this formula and put them higher, and DFT didn't calculate them. The nearest is in space group P-3m1, and is estimated to lie about 85 meV per atom higher.", "The relaxed crystal is itself among the listed phases, one from OQMD.", "The magnetic order is undecided, since the lowest states are too close to rank with confidence.", "The band gap is direct, at Γ. Both edges of the gap belong to the minority spin. The valence bands are as high at Z, to within 0.01 eV.", "Without a U, the gap in r²SCAN of a compound with moments on an open d shell can be several times too narrow.", "Spin–orbit coupling takes its largest spin moment from 0.52 to 0.13 μB.", "The two runs' gaps are 0.92 eV with the coupling and 0.51 eV without it, and the gap that is given adds that change to the ground state's own.", "With spin–orbit coupling, Ir's spin density can point many ways within each atom, and r²SCAN has no unique form for that. The run with it takes the locally collinear form, which follows the spin's direction at each point. The gap and Ir's spin can depend strongly on that choice, and on the code. The projected form, which is our DFT code's default and takes only the spin along one axis, tends to give narrower gaps, and the multicollinear form wider ones. None is known to be the most accurate. We haven't tested this form's energies or densities of states against another code."]}, "run_times": {"relaxation_and_ground_state": ["The learned potential PET-MAD, first guess at the structure, which DFT may not use (18 atoms): 13 s on 4 vCPUs (AMD EPYC).", "Our DFT code, r²SCAN single point, 6 runs (18 atoms): from 6 s (75 k-points, light settings) to 23 s (144 k-points, spin-polarised) on 4 vCPUs (AMD EPYC), summing to 85 s.", "Our DFT code, r²SCAN single point, 4 runs (spin-polarised): from 10 s to 12 s (both of those: 36 atoms, 32 k-points, light settings) on 16 vCPUs (AMD EPYC), summing to 45 s.", "Our DFT code, r²SCAN relaxation (18 atoms, 64 k-points, spin-polarised, 6 steps): 9 s on 16 vCPUs (AMD EPYC).", "Our DFT code, r²SCAN single point with band energies, 2 runs (18 atoms, 144 k-points, spin-polarised): 10 s (bands at 12 k-points) and 22 s (bands at 78 k-points) on 16 vCPUs (AMD EPYC).", "Our DFT code, r²SCAN single point with band energies (18 atoms, 75 k-points, bands at 12 k-points, spin-polarised): 35 s on 16 vCPUs (Intel Xeon).", "Our DFT code, r²SCAN+SOC single point with band energies (18 atoms, 75 k-points, bands at 12 k-points, with a search for the band edges over many further k-points): 90 s on 16 vCPUs (Intel Xeon).", "Together these used 63 vCPU-minutes."]}}